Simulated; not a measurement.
{"material": "amorphous Zr₀.₈Mg₀.₂O₁.₈ on GaN", "family": "amorphous insulators on GaN and silicon carbide", "design": {"channel": "GaN", "host": "Zr", "guest": "Mg", "share": 0.2, "nitrogen": 0}, "what": "one periodic stack of amorphous Zr₀.₈Mg₀.₂O₁.₈ and GaN(0001), with two interfaces", "formula": "Ga120Mg8Zr32H18N120O81", "method": "Quenched from the melt with the learned potential PET-MAD, and partly relaxed in r²SCAN with the channel's inner planes held. The barriers use this stack's line-up, HSE06 edges for the channel, and dielectric-dependent PBE0 edges for the vibrating glass. The channel is two mirrored halves, whose backs are capped with hydrogen and face each other across a gap.", "check_against_measurements": {"summary": "Barriers for holes were compared with 18 photoemission values from three groups, mostly of simple oxides on GaN. A change of insulator within one group's values was 0.63 eV off, against 1.03 eV for predicting no change, but among the metal oxides alone it was hardly better than predicting no change. Barriers for electrons failed the same check (1.6 eV off, no better than no change), and oxynitrides, the interface's own dipole and the other properties are unchecked.", "properties": {"barrier for holes": {"bar": "missed, with an error in a change of 0.63 eV, where 0.5 was allowed and predicting no change gives 1.03", "least_change_taken_as_resolved": "0.65 eV"}}, "failed": {"barrier for electrons": "an error in a change of 1.63 eV, against a bar of 0.50 and 1.60 for predicting no change"}}, "known_limit": "Against 12 measured cases on GaN and SiC, ten of this method's conduction edges were within about 0.8 eV, as often high as low. MgO's was about 3 eV too low, and that of an oxide of Al and Ti 1.5 eV too high. So a change in the barrier for electrons between insulators was no better than predicting none.", "caveats": ["By our own rule, a cell is partly crystallised if its cations' strongest Bragg peak is over half a perfect crystal's. Glassy ones have 0.15 to 0.4 of it, and some lie between.", "The hybrid's gaps of these glasses can miss those of real films by about 2 eV either way. Silica's is 9.9 eV against a measured 8.9 (Afanas'ev and Stesmans, 2000), and MgO's barriers on GaN are 2.3 eV for holes and 0.1 for electrons, against a measured 1.2 and 2.8 (Supardan and colleagues, 2019)."], "against_photoemission": "This very pair wasn't compared. In the check's ZrO₂ on GaN, the insulator's conduction edge over the channel's valence edge is 0.32 eV below one group's measured value, and the barrier for holes is 0.75 eV above one group's measured value. This design may miss by another amount.", "quench_ps": 14.1, "partly_crystallised": false, "strongest_bragg_peak_of_the_cations": 0.37, "barriers_ev": {"electrons": 1.65, "holes": 1.073}, "r2scan_gap_at_one_k_point_ev": 2.193, "largest_force_left_ev_angstrom": 0.703, "structure_from_learned_potential": {"lattice_angstrom": [[9.567, 5.524, 0.0], [-9.567, 5.524, 0.0], [0.0, 0.0, 44.629]], "sites_fractional": [["Ga", 0.0031, 0.4996, 0.629], ["Ga", 0.1697, 0.8289, 0.6295], ["Ga", 0.0021, 0.0054, 0.6295], ["Ga", 0.1689, 0.3339, 0.6283], ["Ga", 0.3359, 0.6654, 0.6283], ["Ga", 0.331, 0.1622, 0.6263], ["Ga", 0.5035, 0.5005, 0.6269], ["Ga", 0.6663, 0.8309, 0.6293], ["Ga", 0.5019, 0.0031, 0.6305], ["Ga", 0.6699, 0.3376, 0.6293], ["Ga", 0.8394, 0.674, 0.6289], ["Ga", 0.8299, 0.1664, 0.6268], ["N", 0.1695, 0.6648, 0.6139], ["N", 0.3343, 0.9964, 0.6143], ["N", 0.1664, 0.1671, 0.6134], ["N", 0.3353, 0.4998, 0.6137], ["N", 0.502, 0.8359, 0.6157], ["N", 0.5012, 0.3313, 0.6143], ["N", 0.6706, 0.6679, 0.6139], ["N", 0.8312, 0.9983, 0.6145], ["N", 0.6641, 0.1691, 0.6142], ["N", 0.8368, 0.5042, 0.6153], ["N", 0.0068, 0.839, 0.6154], ["N", 0.001, 0.3326, 0.6141], ["Ga", 0.167, 0.6665, 0.5705], ["Ga", 0.3336, 0.9988, 0.5706], ["Ga", 0.166, 0.1665, 0.5701], ["Ga", 0.3331, 0.4998, 0.5702], ["Ga", 0.5005, 0.8342, 0.5711], ["Ga", 0.5006, 0.333, 0.5704], ["Ga", 0.6676, 0.6672, 0.5703], ["Ga", 0.8331, 0.9994, 0.5707], ["Ga", 0.6656, 0.1668, 0.5705], ["Ga", 0.8339, 0.5006, 0.571], ["Ga", 0.0015, 0.8345, 0.5711], ["Ga", 0.0005, 0.3336, 0.5705], ["N", 0.0, 0.5, 0.5561], ["N", 0.1667, 0.8333, 0.5561], ["N", 0.0, 0.0, 0.5561], ["N", 0.1667, 0.3333, 0.5561], ["N", 0.3333, 0.6667, 0.5561], ["N", 0.3333, 0.1667, 0.5561], ["N", 0.5, 0.5, 0.5561], ["N", 0.6667, 0.8333, 0.5561], ["N", 0.5, 0.0, 0.5561], ["N", 0.6667, 0.3333, 0.5561], ["N", 0.8333, 0.6667, 0.5561], ["N", 0.8333, 0.1667, 0.5561], ["Ga", 0.0, 0.5, 0.5123], ["Ga", 0.1667, 0.8333, 0.5123], ["Ga", 0.0, 0.0, 0.5123], ["Ga", 0.1667, 0.3333, 0.5123], ["Ga", 0.3333, 0.6667, 0.5123], ["Ga", 0.3333, 0.1667, 0.5123], ["Ga", 0.5, 0.5, 0.5123], ["Ga", 0.6667, 0.8333, 0.5123], ["Ga", 0.5, 0.0, 0.5123], ["Ga", 0.6667, 0.3333, 0.5123], ["Ga", 0.8333, 0.6667, 0.5123], ["Ga", 0.8333, 0.1667, 0.5123], ["N", 0.1667, 0.6667, 0.4979], ["N", 0.3333, 1.0, 0.4979], ["N", 0.1667, 0.1667, 0.4979], ["N", 0.3333, 0.5, 0.4979], ["N", 0.5, 0.8333, 0.4979], ["N", 0.5, 0.3333, 0.4979], ["N", 0.6667, 0.6667, 0.4979], ["N", 0.8333, 1.0, 0.4979], ["N", 0.6667, 0.1667, 0.4979], ["N", 0.8333, 0.5, 0.4979], ["N", 0.0, 0.8333, 0.4979], ["N", 1.0, 0.3333, 0.4979], ["Ga", 0.1667, 0.6667, 0.4541], ["Ga", 0.3333, 1.0, 0.4541], ["Ga", 0.1667, 0.1667, 0.4541], ["Ga", 0.3333, 0.5, 0.4541], ["Ga", 0.5, 0.8333, 0.4541], ["Ga", 0.5, 0.3333, 0.4541], ["Ga", 0.6667, 0.6667, 0.4541], ["Ga", 0.8333, 1.0, 0.4541], ["Ga", 0.6667, 0.1667, 0.4541], ["Ga", 0.8333, 0.5, 0.4541], ["Ga", 0.0, 0.8333, 0.4541], ["Ga", 1.0, 0.3333, 0.4541], ["N", 0.0, 0.5, 0.4398], ["N", 0.1667, 0.8333, 0.4398], ["N", 0.0, 0.0, 0.4398], ["N", 0.1667, 0.3333, 0.4398], ["N", 0.3333, 0.6667, 0.4398], ["N", 0.3333, 0.1667, 0.4398], ["N", 0.5, 0.5, 0.4398], ["N", 0.6667, 0.8333, 0.4398], ["N", 0.5, 0.0, 0.4398], ["N", 0.6667, 0.3333, 0.4398], ["N", 0.8333, 0.6667, 0.4398], ["N", 0.8333, 0.1667, 0.4398], ["Ga", 0.0, 0.5, 0.3959], ["Ga", 0.1667, 0.8333, 0.3959], ["Ga", 0.0, 0.0, 0.3959], ["Ga", 0.1667, 0.3333, 0.3959], ["Ga", 0.3333, 0.6667, 0.3959], ["Ga", 0.3333, 0.1667, 0.3959], ["Ga", 0.5, 0.5, 0.3959], ["Ga", 0.6667, 0.8333, 0.3959], ["Ga", 0.5, 0.0, 0.3959], ["Ga", 0.6667, 0.3333, 0.3959], ["Ga", 0.8333, 0.6667, 0.3959], ["Ga", 0.8333, 0.1667, 0.3959], ["N", 0.1667, 0.6667, 0.3816], ["N", 0.3333, 1.0, 0.3816], ["N", 0.1667, 0.1667, 0.3816], ["N", 0.3333, 0.5, 0.3816], ["N", 0.5, 0.8333, 0.3816], ["N", 0.5, 0.3333, 0.3816], ["N", 0.6667, 0.6667, 0.3816], ["N", 0.8333, 1.0, 0.3816], ["N", 0.6667, 0.1667, 0.3816], ["N", 0.8333, 0.5, 0.3816], ["N", 0.0, 0.8333, 0.3816], ["N", 1.0, 0.3333, 0.3816], ["H", 0.3333, 1.0, 0.3587], ["H", 0.1667, 0.1667, 0.3587], ["H", 0.3333, 0.5, 0.3587], ["H", 0.5, 0.8333, 0.3587], ["H", 0.6667, 0.6667, 0.3587], ["H", 0.6667, 0.1667, 0.3587], ["H", 0.8333, 0.5, 0.3587], ["H", 0.0, 0.8333, 0.3587], ["H", 1.0, 0.3333, 0.3587], ["Ga", 0.9996, 0.4995, 0.9995], ["Ga", 0.1669, 0.837, 0.9992], ["Ga", 0.9988, 0.0001, 0.9998], ["Ga", 0.1643, 0.3336, 0.0014], ["Ga", 0.3296, 0.6705, 0.9974], ["Ga", 0.3323, 0.172, 0.0006], ["Ga", 0.4997, 0.502, 0.9998], ["Ga", 0.6649, 0.8318, 0.0023], ["Ga", 0.4977, 0.0044, 0.0012], ["Ga", 0.6644, 0.3353, 0.0027], ["Ga", 0.8333, 0.6672, 0.0007], ["Ga", 0.8331, 0.1686, 0.0017], ["N", 0.1639, 0.6683, 0.0138], ["N", 0.3321, 0.0041, 0.0145], ["N", 0.1637, 0.1666, 0.0149], ["N", 0.3321, 0.5044, 0.0132], ["N", 0.4967, 0.8346, 0.0138], ["N", 0.499, 0.3377, 0.0157], ["N", 0.6661, 0.6662, 0.0148], ["N", 0.8322, 0.9999, 0.0149], ["N", 0.666, 0.1678, 0.0153], ["N", 0.835, 0.5016, 0.0147], ["N", 0.9993, 0.8344, 0.0143], ["N", 0.9989, 0.3347, 0.015], ["Ga", 0.1665, 0.667, 0.0575], ["Ga", 0.3328, 0.0004, 0.0582], ["Ga", 0.1663, 0.1663, 0.0584], ["Ga", 0.3336, 0.5013, 0.0575], ["Ga", 0.4987, 0.8329, 0.058], ["Ga", 0.4996, 0.3341, 0.0588], ["Ga", 0.6666, 0.666, 0.0585], ["Ga", 0.8339, 1.0, 0.0585], ["Ga", 0.6666, 0.1665, 0.0588], ["Ga", 0.8344, 0.5006, 0.0583], ["Ga", 0.0003, 0.8336, 0.0579], ["Ga", 0.0001, 0.334, 0.0585], ["N", 0.0, 0.5, 0.0725], ["N", 0.1667, 0.8333, 0.0725], ["N", 0.0, 0.0, 0.0725], ["N", 0.1667, 0.3333, 0.0725], ["N", 0.3333, 0.6667, 0.0725], ["N", 0.3333, 0.1667, 0.0725], ["N", 0.5, 0.5, 0.0725], ["N", 0.6667, 0.8333, 0.0725], ["N", 0.5, 0.0, 0.0725], ["N", 0.6667, 0.3333, 0.0725], ["N", 0.8333, 0.6667, 0.0725], ["N", 0.8333, 0.1667, 0.0725], ["Ga", 0.0, 0.5, 0.1164], ["Ga", 0.1667, 0.8333, 0.1164], ["Ga", 0.0, 0.0, 0.1164], ["Ga", 0.1667, 0.3333, 0.1164], ["Ga", 0.3333, 0.6667, 0.1164], ["Ga", 0.3333, 0.1667, 0.1164], ["Ga", 0.5, 0.5, 0.1164], ["Ga", 0.6667, 0.8333, 0.1164], ["Ga", 0.5, 0.0, 0.1164], ["Ga", 0.6667, 0.3333, 0.1164], ["Ga", 0.8333, 0.6667, 0.1164], ["Ga", 0.8333, 0.1667, 0.1164], ["N", 0.1667, 0.6667, 0.1307], ["N", 0.3333, 1.0, 0.1307], ["N", 0.1667, 0.1667, 0.1307], ["N", 0.3333, 0.5, 0.1307], ["N", 0.5, 0.8333, 0.1307], ["N", 0.5, 0.3333, 0.1307], ["N", 0.6667, 0.6667, 0.1307], ["N", 0.8333, 1.0, 0.1307], ["N", 0.6667, 0.1667, 0.1307], ["N", 0.8333, 0.5, 0.1307], ["N", 0.0, 0.8333, 0.1307], ["N", 1.0, 0.3333, 0.1307], ["Ga", 0.1667, 0.6667, 0.1746], ["Ga", 0.3333, 1.0, 0.1746], ["Ga", 0.1667, 0.1667, 0.1746], ["Ga", 0.3333, 0.5, 0.1746], ["Ga", 0.5, 0.8333, 0.1746], ["Ga", 0.5, 0.3333, 0.1746], ["Ga", 0.6667, 0.6667, 0.1746], ["Ga", 0.8333, 1.0, 0.1746], ["Ga", 0.6667, 0.1667, 0.1746], ["Ga", 0.8333, 0.5, 0.1746], ["Ga", 0.0, 0.8333, 0.1746], ["Ga", 1.0, 0.3333, 0.1746], ["N", 0.0, 0.5, 0.1889], ["N", 0.1667, 0.8333, 0.1889], ["N", 0.0, 0.0, 0.1889], ["N", 0.1667, 0.3333, 0.1889], ["N", 0.3333, 0.6667, 0.1889], ["N", 0.3333, 0.1667, 0.1889], ["N", 0.5, 0.5, 0.1889], ["N", 0.6667, 0.8333, 0.1889], ["N", 0.5, 0.0, 0.1889], ["N", 0.6667, 0.3333, 0.1889], ["N", 0.8333, 0.6667, 0.1889], ["N", 0.8333, 0.1667, 0.1889], ["Ga", 0.0, 0.5, 0.2328], ["Ga", 0.1667, 0.8333, 0.2328], ["Ga", 0.0, 0.0, 0.2328], ["Ga", 0.1667, 0.3333, 0.2328], ["Ga", 0.3333, 0.6667, 0.2328], ["Ga", 0.3333, 0.1667, 0.2328], ["Ga", 0.5, 0.5, 0.2328], ["Ga", 0.6667, 0.8333, 0.2328], ["Ga", 0.5, 0.0, 0.2328], ["Ga", 0.6667, 0.3333, 0.2328], ["Ga", 0.8333, 0.6667, 0.2328], ["Ga", 0.8333, 0.1667, 0.2328], ["N", 0.1667, 0.6667, 0.2471], ["N", 0.3333, 1.0, 0.2471], ["N", 0.1667, 0.1667, 0.2471], ["N", 0.3333, 0.5, 0.2471], ["N", 0.5, 0.8333, 0.2471], ["N", 0.5, 0.3333, 0.2471], ["N", 0.6667, 0.6667, 0.2471], ["N", 0.8333, 1.0, 0.2471], ["N", 0.6667, 0.1667, 0.2471], ["N", 0.8333, 0.5, 0.2471], ["N", 0.0, 0.8333, 0.2471], ["N", 1.0, 0.3333, 0.2471], ["H", 0.3333, 1.0, 0.27], ["H", 0.1667, 0.1667, 0.27], ["H", 0.3333, 0.5, 0.27], ["H", 0.5, 0.8333, 0.27], ["H", 0.6667, 0.6667, 0.27], ["H", 0.6667, 0.1667, 0.27], ["H", 0.8333, 0.5, 0.27], ["H", 0.0, 0.8333, 0.27], ["H", 1.0, 0.3333, 0.27], ["O", 0.304, 0.687, 0.9568], ["O", 0.1091, 0.5963, 0.7695], ["Zr", 0.822, 0.281, 0.8146], ["O", 0.3691, 0.079, 0.7786], ["O", 0.7718, 0.4019, 0.8457], ["Zr", 0.4631, 0.8496, 0.7455], ["Zr", 0.4101, 0.4115, 0.8096], ["O", 0.4711, 0.1921, 0.856], ["O", 0.4052, 0.8251, 0.7888], ["O", 0.102, 0.4347, 0.7207], ["Zr", 0.1661, 0.3892, 0.8642], ["O", 0.3017, 0.4992, 0.7897], ["O", 0.6928, 0.5254, 0.909], ["O", 0.1298, 0.8994, 0.8936], ["Zr", 0.7061, 0.7389, 0.7621], ["Zr", 0.6601, 0.9876, 0.9398], ["Mg", 0.1103, 0.7693, 0.7502], ["Zr", 0.4928, 0.6289, 0.6979], ["O", 0.8325, 0.1538, 0.9602], ["O", 0.1713, 0.3203, 0.6698], ["O", 0.024, 0.5093, 0.6698], ["O", 0.8309, 0.6624, 0.9588], ["O", 0.1861, 0.739, 0.8318], ["O", 0.4398, 0.3117, 0.9038], ["O", 0.9188, 0.2615, 0.7762], ["O", 0.2901, 0.829, 0.7247], ["Zr", 0.6626, 0.1886, 0.6993], ["O", 0.6007, 0.7916, 0.7295], ["Zr", 0.7417, 0.5413, 0.8132], ["O", 0.83, 0.4402, 0.7891], ["O", 0.3447, 0.6342, 0.7282], ["O", 0.9752, 0.6143, 0.7219], ["Zr", 0.7863, 0.5355, 0.6997], ["O", 0.5858, 0.5018, 0.8441], ["Zr", 0.1832, 0.6347, 0.6966], ["O", 0.9791, 0.0193, 0.6706], ["O", 0.9957, 0.6513, 0.9164], ["O", 0.664, 0.3408, 0.9619], ["O", 0.3453, 0.6531, 0.6705], ["O", 0.5611, 0.3541, 0.7956], ["O", 0.5944, 0.0549, 0.7384], ["Zr", 0.5625, 0.2194, 0.7647], ["O", 0.8401, 0.8087, 0.908], ["Zr", 0.0784, 0.7091, 0.8703], ["Mg", 0.3422, 0.317, 0.6849], ["Zr", 0.6638, 0.6768, 0.9281], ["O", 0.1538, 0.3213, 0.9597], ["O", 0.1985, 0.9945, 0.8398], ["O", 0.997, 0.9963, 0.9581], ["O", 0.397, 0.0589, 0.9065], ["Zr", 0.8152, 0.4744, 0.9341], ["O", 0.3113, 0.5829, 0.8474], ["O", 0.8535, 0.7007, 0.6708], ["Zr", 0.8877, 0.0735, 0.7584], ["Zr", 0.2476, 0.4184, 0.7479], ["O", 0.2745, 0.7462, 0.8987], ["O", 0.8489, 0.7292, 0.7914], ["O", 0.6879, 0.3591, 0.6721], ["Zr", 0.6083, 0.3817, 0.8739], ["O", 0.5661, 0.9451, 0.9002], ["O", 0.714, 0.917, 0.7809], ["O", 0.945, 0.9964, 0.8479], ["O", 0.654, 0.8237, 0.9603], ["Zr", 0.2811, 0.1132, 0.8801], ["Zr", 0.988, 0.2327, 0.6944], ["Mg", 0.8768, 0.3293, 0.876], ["Zr", 0.3175, 0.9388, 0.8147], ["O", 0.6931, 0.633, 0.7193], ["O", 0.2543, 0.4664, 0.9084], ["O", 0.0533, 0.5151, 0.882], ["O", 0.5302, 0.6824, 0.9008], ["O", 0.3081, 0.1434, 0.6675], ["O", 0.8159, 0.1797, 0.6675], ["O", 0.5836, 0.5889, 0.7909], ["Zr", 0.185, 0.0789, 0.7623], ["O", 0.5053, 0.0207, 0.9589], ["O", 0.6284, 0.8384, 0.8467], ["O", 0.1319, 0.8841, 0.7861], ["O", 0.467, 0.1718, 0.7195], ["O", 0.7231, 0.3064, 0.904], ["O", 0.7475, 0.138, 0.8539], ["Zr", 0.4424, 0.7526, 0.8717], ["O", 0.1639, 0.9712, 0.7254], ["O", 0.1727, 0.8591, 0.9584], ["O", 0.8198, 0.0169, 0.9135], ["O", 0.3939, 0.4341, 0.7205], ["Mg", 0.3327, 0.8901, 0.9317], ["O", 0.856, 0.2785, 0.7186], ["Zr", 0.9954, 0.888, 0.8194], ["O", 0.4499, 0.927, 0.8449], ["Mg", 0.5011, 0.197, 0.9383], ["O", 0.7152, 0.3785, 0.7342], ["O", 0.8372, 0.0445, 0.7142], ["O", 0.3056, 0.2838, 0.774], ["Mg", 0.5473, 0.0793, 0.8742], ["O", 0.5059, 0.0305, 0.6725], ["Zr", 0.9371, 0.4392, 0.7502], ["Zr", 0.3356, 0.3575, 0.9341], ["O", 0.9903, 0.4803, 0.9573], ["O", 0.0177, 0.0457, 0.7881], ["O", 0.1984, 0.8156, 0.6705], ["Zr", 0.0032, 0.165, 0.9319], ["O", 0.6555, 0.7999, 0.6711], ["O", 0.9947, 0.2602, 0.8942], ["O", 0.4985, 0.4902, 0.6679], ["O", 0.0938, 0.2006, 0.7362], ["Mg", 0.5927, 0.937, 0.8124], ["Zr", 0.8343, 0.8694, 0.6965], ["Zr", 0.159, 0.5696, 0.9255], ["O", 0.1714, 0.1693, 0.9106], ["Mg", 0.2344, 0.6229, 0.8047], ["O", 0.6338, 0.1321, 0.7973], ["Zr", 0.315, 0.0035, 0.6953], ["Zr", 0.0089, 0.8405, 0.931], ["O", 0.0062, 0.347, 0.8363], ["Zr", 0.7898, 0.9877, 0.8689], ["O", 0.919, 0.701, 0.845], ["O", 0.4979, 0.516, 0.958], ["O", 0.8895, 0.8809, 0.7411], ["O", 0.2788, 0.3052, 0.8472], ["O", 0.3542, 0.2147, 0.9608]]}, "structure_after_r2scan": {"lattice_angstrom": [[9.567, 5.524, 0.0], [-9.567, 5.524, 0.0], [0.0, 0.0, 44.629]], "sites_fractional": [["Ga", 0.9993, 0.5001, 0.6298], ["Ga", 0.1713, 0.8291, 0.6303], ["Ga", 0.0023, 0.0018, 0.6299], ["Ga", 0.1698, 0.3308, 0.6285], ["Ga", 0.3334, 0.6624, 0.6278], ["Ga", 0.3324, 0.1596, 0.6267], ["Ga", 0.5022, 0.4963, 0.6269], ["Ga", 0.6647, 0.8268, 0.6293], ["Ga", 0.5032, 0.0016, 0.6305], ["Ga", 0.6692, 0.3342, 0.6297], ["Ga", 0.8385, 0.6705, 0.6275], ["Ga", 0.8329, 0.1679, 0.6278], ["N", 0.1672, 0.663, 0.6143], ["N", 0.3356, 0.9941, 0.6142], ["N", 0.1668, 0.1639, 0.6135], ["N", 0.3347, 0.4975, 0.6136], ["N", 0.5009, 0.8331, 0.6157], ["N", 0.5016, 0.3286, 0.6141], ["N", 0.6689, 0.6647, 0.6136], ["N", 0.831, 0.9974, 0.6152], ["N", 0.6666, 0.1673, 0.6144], ["N", 0.8344, 0.5006, 0.6144], ["N", 0.0078, 0.8372, 0.6151], ["N", 0.0031, 0.3348, 0.6149], ["Ga", 0.1664, 0.6663, 0.5708], ["Ga", 0.3337, 0.9985, 0.5708], ["Ga", 0.1662, 0.1661, 0.5703], ["Ga", 0.3331, 0.4994, 0.5702], ["Ga", 0.5004, 0.834, 0.5712], ["Ga", 0.5007, 0.3326, 0.5705], ["Ga", 0.6671, 0.6667, 0.5702], ["Ga", 0.833, 0.9995, 0.5711], ["Ga", 0.6661, 0.1667, 0.5708], ["Ga", 0.8334, 0.4998, 0.5708], ["Ga", 0.002, 0.8347, 0.5711], ["Ga", 0.0008, 0.3343, 0.571], ["N", 0.0, 0.5, 0.5561], ["N", 0.1667, 0.8333, 0.5561], ["N", 0.0, 0.0, 0.5561], ["N", 0.1667, 0.3333, 0.5561], ["N", 0.3333, 0.6667, 0.5561], ["N", 0.3333, 0.1667, 0.5561], ["N", 0.5, 0.5, 0.5561], ["N", 0.6667, 0.8333, 0.5561], ["N", 0.5, 0.0, 0.5561], ["N", 0.6667, 0.3333, 0.5561], ["N", 0.8333, 0.6667, 0.5561], ["N", 0.8333, 0.1667, 0.5561], ["Ga", 0.0, 0.5, 0.5123], ["Ga", 0.1667, 0.8333, 0.5123], ["Ga", 0.0, 0.0, 0.5123], ["Ga", 0.1667, 0.3333, 0.5123], ["Ga", 0.3333, 0.6667, 0.5123], ["Ga", 0.3333, 0.1667, 0.5123], ["Ga", 0.5, 0.5, 0.5123], ["Ga", 0.6667, 0.8333, 0.5123], ["Ga", 0.5, 0.0, 0.5123], ["Ga", 0.6667, 0.3333, 0.5123], ["Ga", 0.8333, 0.6667, 0.5123], ["Ga", 0.8333, 0.1667, 0.5123], ["N", 0.1667, 0.6667, 0.4979], ["N", 0.3333, 1.0, 0.4979], ["N", 0.1667, 0.1667, 0.4979], ["N", 0.3333, 0.5, 0.4979], ["N", 0.5, 0.8333, 0.4979], ["N", 0.5, 0.3333, 0.4979], ["N", 0.6667, 0.6667, 0.4979], ["N", 0.8333, 1.0, 0.4979], ["N", 0.6667, 0.1667, 0.4979], ["N", 0.8333, 0.5, 0.4979], ["N", 0.0, 0.8333, 0.4979], ["N", 1.0, 0.3333, 0.4979], ["Ga", 0.1667, 0.6667, 0.4541], ["Ga", 0.3333, 1.0, 0.4541], ["Ga", 0.1667, 0.1667, 0.4541], ["Ga", 0.3333, 0.5, 0.4541], ["Ga", 0.5, 0.8333, 0.4541], ["Ga", 0.5, 0.3333, 0.4541], ["Ga", 0.6667, 0.6667, 0.4541], ["Ga", 0.8333, 1.0, 0.4541], ["Ga", 0.6667, 0.1667, 0.4541], ["Ga", 0.8333, 0.5, 0.4541], ["Ga", 0.0, 0.8333, 0.4541], ["Ga", 1.0, 0.3333, 0.4541], ["N", 0.0, 0.5, 0.4398], ["N", 0.1667, 0.8333, 0.4398], ["N", 0.0, 0.0, 0.4398], ["N", 0.1667, 0.3333, 0.4398], ["N", 0.3333, 0.6667, 0.4398], ["N", 0.3333, 0.1667, 0.4398], ["N", 0.5, 0.5, 0.4398], ["N", 0.6667, 0.8333, 0.4398], ["N", 0.5, 0.0, 0.4398], ["N", 0.6667, 0.3333, 0.4398], ["N", 0.8333, 0.6667, 0.4398], ["N", 0.8333, 0.1667, 0.4398], ["Ga", 0.0, 0.5, 0.3959], ["Ga", 0.1667, 0.8333, 0.3959], ["Ga", 0.0, 0.0, 0.3959], ["Ga", 0.1667, 0.3333, 0.3959], ["Ga", 0.3333, 0.6667, 0.3959], ["Ga", 0.3333, 0.1667, 0.3959], ["Ga", 0.5, 0.5, 0.3959], ["Ga", 0.6667, 0.8333, 0.3959], ["Ga", 0.5, 0.0, 0.3959], ["Ga", 0.6667, 0.3333, 0.3959], ["Ga", 0.8333, 0.6667, 0.3959], ["Ga", 0.8333, 0.1667, 0.3959], ["N", 0.1667, 0.6667, 0.3816], ["N", 0.3333, 1.0, 0.3816], ["N", 0.1667, 0.1667, 0.3816], ["N", 0.3333, 0.5, 0.3816], ["N", 0.5, 0.8333, 0.3816], ["N", 0.5, 0.3333, 0.3816], ["N", 0.6667, 0.6667, 0.3816], ["N", 0.8333, 1.0, 0.3816], ["N", 0.6667, 0.1667, 0.3816], ["N", 0.8333, 0.5, 0.3816], ["N", 0.0, 0.8333, 0.3816], ["N", 1.0, 0.3333, 0.3816], ["H", 0.3333, 1.0, 0.3587], ["H", 0.1667, 0.1667, 0.3587], ["H", 0.3333, 0.5, 0.3587], ["H", 0.5, 0.8333, 0.3587], ["H", 0.6667, 0.6667, 0.3587], ["H", 0.6667, 0.1667, 0.3587], ["H", 0.8333, 0.5, 0.3587], ["H", 0.0, 0.8333, 0.3587], ["H", 1.0, 0.3333, 0.3587], ["Ga", 0.999, 0.4989, 0.9989], ["Ga", 0.1671, 0.8363, 0.9987], ["Ga", 0.999, 0.9994, 0.9994], ["Ga", 0.1649, 0.3337, 0.0004], ["Ga", 0.3267, 0.6677, 0.9959], ["Ga", 0.3314, 0.1712, 0.0001], ["Ga", 0.4988, 0.5015, 0.9992], ["Ga", 0.6644, 0.8317, 0.0014], ["Ga", 0.4983, 0.0035, 0.0009], ["Ga", 0.6633, 0.3341, 0.0021], ["Ga", 0.8328, 0.6667, 0.0003], ["Ga", 0.8335, 0.1676, 0.002], ["N", 0.1635, 0.6676, 0.0134], ["N", 0.3323, 0.0038, 0.0141], ["N", 0.1633, 0.1667, 0.0145], ["N", 0.332, 0.5038, 0.0128], ["N", 0.4953, 0.8325, 0.0131], ["N", 0.4981, 0.3372, 0.0152], ["N", 0.6654, 0.6659, 0.0142], ["N", 0.8322, 0.9982, 0.0148], ["N", 0.6663, 0.1676, 0.0151], ["N", 0.8341, 0.5009, 0.0143], ["N", 0.9993, 0.8337, 0.0139], ["N", 1.0, 0.3348, 0.0147], ["Ga", 0.1665, 0.6669, 0.0572], ["Ga", 0.3328, 0.0005, 0.0579], ["Ga", 0.1662, 0.1666, 0.0581], ["Ga", 0.3334, 0.5013, 0.0572], ["Ga", 0.4983, 0.8325, 0.0575], ["Ga", 0.4994, 0.3341, 0.0584], ["Ga", 0.6664, 0.666, 0.0582], ["Ga", 0.8337, 0.9995, 0.0584], ["Ga", 0.6665, 0.1666, 0.0586], ["Ga", 0.8343, 0.5005, 0.0581], ["Ga", 0.0003, 0.8336, 0.0578], ["Ga", 0.0005, 0.3342, 0.0583], ["N", 0.0, 0.5, 0.0725], ["N", 0.1667, 0.8333, 0.0725], ["N", 0.0, 0.0, 0.0725], ["N", 0.1667, 0.3333, 0.0725], ["N", 0.3333, 0.6667, 0.0725], ["N", 0.3333, 0.1667, 0.0725], ["N", 0.5, 0.5, 0.0725], ["N", 0.6667, 0.8333, 0.0725], ["N", 0.5, 0.0, 0.0725], ["N", 0.6667, 0.3333, 0.0725], ["N", 0.8333, 0.6667, 0.0725], ["N", 0.8333, 0.1667, 0.0725], ["Ga", 0.0, 0.5, 0.1164], ["Ga", 0.1667, 0.8333, 0.1164], ["Ga", 0.0, 0.0, 0.1164], ["Ga", 0.1667, 0.3333, 0.1164], ["Ga", 0.3333, 0.6667, 0.1164], ["Ga", 0.3333, 0.1667, 0.1164], ["Ga", 0.5, 0.5, 0.1164], ["Ga", 0.6667, 0.8333, 0.1164], ["Ga", 0.5, 0.0, 0.1164], ["Ga", 0.6667, 0.3333, 0.1164], ["Ga", 0.8333, 0.6667, 0.1164], ["Ga", 0.8333, 0.1667, 0.1164], ["N", 0.1667, 0.6667, 0.1307], ["N", 0.3333, 1.0, 0.1307], ["N", 0.1667, 0.1667, 0.1307], ["N", 0.3333, 0.5, 0.1307], ["N", 0.5, 0.8333, 0.1307], ["N", 0.5, 0.3333, 0.1307], ["N", 0.6667, 0.6667, 0.1307], ["N", 0.8333, 1.0, 0.1307], ["N", 0.6667, 0.1667, 0.1307], ["N", 0.8333, 0.5, 0.1307], ["N", 0.0, 0.8333, 0.1307], ["N", 1.0, 0.3333, 0.1307], ["Ga", 0.1667, 0.6667, 0.1746], ["Ga", 0.3333, 1.0, 0.1746], ["Ga", 0.1667, 0.1667, 0.1746], ["Ga", 0.3333, 0.5, 0.1746], ["Ga", 0.5, 0.8333, 0.1746], ["Ga", 0.5, 0.3333, 0.1746], ["Ga", 0.6667, 0.6667, 0.1746], ["Ga", 0.8333, 1.0, 0.1746], ["Ga", 0.6667, 0.1667, 0.1746], ["Ga", 0.8333, 0.5, 0.1746], ["Ga", 0.0, 0.8333, 0.1746], ["Ga", 1.0, 0.3333, 0.1746], ["N", 0.0, 0.5, 0.1889], ["N", 0.1667, 0.8333, 0.1889], ["N", 0.0, 0.0, 0.1889], ["N", 0.1667, 0.3333, 0.1889], ["N", 0.3333, 0.6667, 0.1889], ["N", 0.3333, 0.1667, 0.1889], ["N", 0.5, 0.5, 0.1889], ["N", 0.6667, 0.8333, 0.1889], ["N", 0.5, 0.0, 0.1889], ["N", 0.6667, 0.3333, 0.1889], ["N", 0.8333, 0.6667, 0.1889], ["N", 0.8333, 0.1667, 0.1889], ["Ga", 0.0, 0.5, 0.2328], ["Ga", 0.1667, 0.8333, 0.2328], ["Ga", 0.0, 0.0, 0.2328], ["Ga", 0.1667, 0.3333, 0.2328], ["Ga", 0.3333, 0.6667, 0.2328], ["Ga", 0.3333, 0.1667, 0.2328], ["Ga", 0.5, 0.5, 0.2328], ["Ga", 0.6667, 0.8333, 0.2328], ["Ga", 0.5, 0.0, 0.2328], ["Ga", 0.6667, 0.3333, 0.2328], ["Ga", 0.8333, 0.6667, 0.2328], ["Ga", 0.8333, 0.1667, 0.2328], ["N", 0.1667, 0.6667, 0.2471], ["N", 0.3333, 1.0, 0.2471], ["N", 0.1667, 0.1667, 0.2471], ["N", 0.3333, 0.5, 0.2471], ["N", 0.5, 0.8333, 0.2471], ["N", 0.5, 0.3333, 0.2471], ["N", 0.6667, 0.6667, 0.2471], ["N", 0.8333, 1.0, 0.2471], ["N", 0.6667, 0.1667, 0.2471], ["N", 0.8333, 0.5, 0.2471], ["N", 0.0, 0.8333, 0.2471], ["N", 1.0, 0.3333, 0.2471], ["H", 0.3333, 1.0, 0.27], ["H", 0.1667, 0.1667, 0.27], ["H", 0.3333, 0.5, 0.27], ["H", 0.5, 0.8333, 0.27], ["H", 0.6667, 0.6667, 0.27], ["H", 0.6667, 0.1667, 0.27], ["H", 0.8333, 0.5, 0.27], ["H", 0.0, 0.8333, 0.27], ["H", 1.0, 0.3333, 0.27], ["O", 0.2953, 0.6742, 0.9552], ["O", 0.1156, 0.5549, 0.772], ["Zr", 0.8167, 0.2486, 0.8175], ["O", 0.3716, 0.082, 0.7786], ["O", 0.7686, 0.3757, 0.8457], ["Zr", 0.4695, 0.8319, 0.7473], ["Zr", 0.4178, 0.411, 0.8088], ["O", 0.4697, 0.1751, 0.8552], ["O", 0.3987, 0.8188, 0.7891], ["O", 0.0925, 0.4216, 0.7175], ["Zr", 0.1716, 0.3717, 0.8658], ["O", 0.336, 0.519, 0.7874], ["O", 0.6924, 0.5223, 0.9077], ["O", 0.1223, 0.8963, 0.8929], ["Zr", 0.7173, 0.7224, 0.7606], ["Zr", 0.6607, 0.989, 0.9388], ["Mg", 0.1177, 0.7321, 0.7581], ["Zr", 0.4738, 0.6147, 0.6956], ["O", 0.8358, 0.1491, 0.9609], ["O", 0.1687, 0.3038, 0.6694], ["O", 0.9982, 0.5294, 0.6709], ["O", 0.8289, 0.6622, 0.9583], ["O", 0.1807, 0.7329, 0.83], ["O", 0.44, 0.3009, 0.9035], ["O", 0.9261, 0.2441, 0.781], ["O", 0.2851, 0.824, 0.7275], ["Zr", 0.675, 0.1787, 0.7001], ["O", 0.5936, 0.7555, 0.7287], ["Zr", 0.7474, 0.5248, 0.8122], ["O", 0.8154, 0.4047, 0.7882], ["O", 0.334, 0.6296, 0.727], ["O", 0.9936, 0.6066, 0.7257], ["Zr", 0.8196, 0.5306, 0.6969], ["O", 0.5891, 0.4839, 0.8433], ["Zr", 0.1762, 0.6374, 0.6984], ["O", 0.9763, 0.0074, 0.6708], ["O", 0.9851, 0.6459, 0.9153], ["O", 0.6572, 0.3362, 0.9612], ["O", 0.3291, 0.6399, 0.6696], ["O", 0.557, 0.3467, 0.7926], ["O", 0.586, 0.0298, 0.7364], ["Zr", 0.5669, 0.2101, 0.7649], ["O", 0.8409, 0.826, 0.9087], ["Zr", 0.0769, 0.7028, 0.8691], ["Mg", 0.3398, 0.3013, 0.6868], ["Zr", 0.6665, 0.6714, 0.9288], ["O", 0.1592, 0.3258, 0.9583], ["O", 0.1932, 0.9863, 0.8388], ["O", 0.0032, 0.997, 0.9576], ["O", 0.3892, 0.0462, 0.9063], ["Zr", 0.8113, 0.4668, 0.9336], ["O", 0.3005, 0.5616, 0.8463], ["O", 0.8539, 0.6926, 0.6687], ["Zr", 0.8688, 0.0593, 0.7557], ["Zr", 0.2386, 0.4167, 0.7493], ["O", 0.262, 0.7299, 0.898], ["O", 0.8649, 0.7057, 0.7877], ["O", 0.6936, 0.3507, 0.6716], ["Zr", 0.6085, 0.3659, 0.8734], ["O", 0.5445, 0.9217, 0.9025], ["O", 0.6939, 0.8952, 0.7773], ["O", 0.9135, 0.9485, 0.8475], ["O", 0.6576, 0.8264, 0.9591], ["Zr", 0.279, 0.1048, 0.879], ["Zr", 0.9918, 0.2031, 0.6952], ["Mg", 0.8784, 0.3133, 0.8781], ["Zr", 0.3227, 0.9397, 0.8145], ["O", 0.7292, 0.6286, 0.7198], ["O", 0.2909, 0.4879, 0.9056], ["O", 0.0483, 0.514, 0.8795], ["O", 0.5702, 0.7073, 0.8968], ["O", 0.321, 0.1375, 0.6674], ["O", 0.835, 0.1972, 0.6688], ["O", 0.6036, 0.5854, 0.792], ["Zr", 0.178, 0.0741, 0.7629], ["O", 0.5068, 0.0185, 0.9587], ["O", 0.6008, 0.8021, 0.8443], ["O", 0.1406, 0.8793, 0.7849], ["O", 0.4881, 0.1755, 0.7197], ["O", 0.7235, 0.2982, 0.9044], ["O", 0.7311, 0.0929, 0.8523], ["Zr", 0.4262, 0.7313, 0.872], ["O", 0.1888, 0.0169, 0.7222], ["O", 0.1732, 0.8562, 0.9577], ["O", 0.8194, 0.0521, 0.9086], ["O", 0.3796, 0.4263, 0.7208], ["Mg", 0.3343, 0.8729, 0.9311], ["O", 0.8539, 0.2223, 0.7276], ["Zr", 0.9924, 0.8716, 0.8173], ["O", 0.4362, 0.9036, 0.8462], ["Mg", 0.4922, 0.1857, 0.9379], ["O", 0.7422, 0.3653, 0.7299], ["O", 0.8158, 0.0123, 0.7103], ["O", 0.2873, 0.278, 0.7758], ["Mg", 0.5442, 0.0586, 0.8736], ["O", 0.5176, 0.0297, 0.6722], ["Zr", 0.9346, 0.4075, 0.7515], ["Zr", 0.3369, 0.3546, 0.9326], ["O", 0.9845, 0.4769, 0.9571], ["O", 0.0015, 0.0222, 0.7881], ["O", 0.206, 0.8185, 0.6711], ["Zr", 0.9988, 0.1601, 0.9326], ["O", 0.6454, 0.7816, 0.6703], ["O", 0.0233, 0.3143, 0.9051], ["O", 0.486, 0.4764, 0.6676], ["O", 0.0815, 0.1884, 0.7368], ["Mg", 0.5934, 0.9261, 0.814], ["Zr", 0.8254, 0.8436, 0.6963], ["Zr", 0.1478, 0.5423, 0.9232], ["O", 0.1672, 0.1834, 0.9051], ["Mg", 0.2477, 0.6189, 0.8065], ["O", 0.626, 0.1124, 0.797], ["Zr", 0.3283, 0.0024, 0.6976], ["Zr", 0.0117, 0.8346, 0.9308], ["O", 0.9956, 0.3057, 0.8428], ["Zr", 0.7597, 0.9137, 0.8723], ["O", 0.911, 0.6808, 0.8435], ["O", 0.4982, 0.5152, 0.9569], ["O", 0.8941, 0.8827, 0.7406], ["O", 0.2854, 0.2966, 0.8464], ["O", 0.3475, 0.2092, 0.9599]]}, "definitions": "The barrier for holes is the channel's valence edge less the insulator's, and that for electrons is the insulator's conduction edge less the channel's. By our own rule, the glass's valence edge passes over one filled level for every 20 anions, which in oxides usually puts it 0.2 to 0.7 eV under the highest, and with nitrogen can put it further. Its conduction edge passes over up to as many empty levels that are spread over fewer than ten atoms.", "run_times": ["r²SCAN and HSE06 on the channel's crystal (4 atoms): 11 s on 16 vCPUs (Intel Xeon).", "melt, quench and vibrations of the glass with PET-MAD, 6 runs (98 atoms): 1,348 to 2,539 s each on 4 vCPUs (AMD EPYC).", "r²SCAN relaxation of the glass in the DFT code, 6 runs (98 atoms): 128 to 372 s each on 16 vCPUs (AMD EPYC, Intel Xeon).", "levels of the glass in the DFT code, once with HSE06 and twice with dielectric-dependent PBE0, 6 runs (98 atoms): 221 to 658 s each on 16 vCPUs (AMD EPYC, Intel Xeon).", "melt and quench of the insulator on the channel with PET-MAD, 10 runs (289 atoms): 617 to 16,300 s each on 16 vCPUs (AMD EPYC, Intel Xeon).", "r²SCAN relaxation of the stack in the DFT code, 10 runs (379 atoms): 373 to 605 s each on 16 vCPUs (AMD EPYC, Intel Xeon)."]}